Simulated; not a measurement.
{"formula": "C12H8CuMo3N4O11", "space_group": "P-1", "property": "band gap", "method": {"name": "HSE06, without phonons or spin–orbit coupling", "program": "dft", "known_error": "In our tests on nine magnetic oxides of copper, HSE06's gap was always wider than the measured one, by 1.4 eV on average."}, "notes": ["Excitations within a partly filled d shell can absorb light far below this gap.", "Coordinates of k are in the reciprocal axes of the conventional cell.", "The remaining notes are on the crystal's structure and ground state.", "r²SCAN binds monovalent Cu in oxides too weakly against divalent Cu and the metal, by about 0.1 eV for each Cu atom in our test against measurement. So it makes Cu₂O unstable against CuO and Cu, though the real one is stable.", "r²SCAN+rVV10 can choose the wrong magnetic order, or give one to a crystal that really has none."], "structure": {"cell": {"a": 8.21, "b": 9.035, "c": 13.191, "alpha": 109.46, "beta": 93.36, "gamma": 110.21}, "sites": [["Cu", "2i", 0.0456, 0.082, 0.3169], ["Mo", "2i", 0.0456, 0.2719, 0.6097], ["Mo", "2i", 0.0482, 0.3335, 0.9411], ["Mo", "2i", 0.0973, 0.4006, 0.1984], ["C", "2i", 0.3, 0.0794, 0.8253], ["C", "2i", 0.3119, 0.0473, 0.6449], ["C", "2i", 0.3315, 0.6877, 0.6623], ["C", "2i", 0.3677, 0.1876, 0.2408], ["C", "2i", 0.3963, 0.7576, 0.8635], ["C", "2i", 0.3962, 0.6789, 0.5667], ["C", "2i", 0.4223, 0.26, 0.4283], ["C", "2i", 0.4173, 0.8391, 0.2276], ["C", "2i", 0.4272, 0.8055, 0.0351], ["C", "2i", 0.452, 0.7508, 0.7605], ["C", "2i", 0.4841, 0.1467, 0.8541], ["C", "2i", 0.4949, 0.1111, 0.667], ["O", "2i", 0.0194, 0.2713, 0.4779], ["O", "2i", 0.0244, 0.2409, 0.2516], ["O", "2i", 0.0363, 0.5721, 0.3018], ["O", "2i", 0.0532, 0.8607, 0.1674], ["O", "2i", 0.0616, 0.5293, 0.0958], ["O", "2i", 0.0738, 0.9386, 0.3966], ["O", "2i", 0.0817, 0.2512, 0.0535], ["O", "2i", 0.2568, 0.4154, 0.92], ["O", "2i", 0.2664, 0.3332, 0.6568], ["O", "2i", 0.3189, 0.4901, 0.2429], ["O", "2i", 0.479, 0.191, 0.0459], ["N", "2i", 0.2172, 0.0301, 0.7224], ["N", "2i", 0.2394, 0.7268, 0.8876], ["N", "2i", 0.2594, 0.759, 0.998], ["N", "2i", 0.3072, 0.1905, 0.3328], ["H", "2i", 0.1906, 0.6479, 0.6606], ["H", "2i", 0.217, 0.0611, 0.8846], ["H", "2i", 0.2373, 0.0078, 0.5635], ["H", "2i", 0.2693, 0.1315, 0.166], ["H", "2i", 0.2748, 0.791, 0.2087], ["H", "2i", 0.3065, 0.6247, 0.4883], ["H", "2i", 0.3669, 0.2655, 0.5015], ["H", "2i", 0.4323, 0.8772, 0.3977]], "relaxed_in": "r²SCAN+rVV10", "starting_structure": "a measured one from the Crystallography Open Database"}, "values": {"band_gap_eV": 3.75, "gap_type": "direct", "valence_top_at": "zone-boundary point k = (0, 0, 0.5)", "conduction_bottom_at": "zone-boundary point k = (0, 0, 0.5)", "least_direct_gap_eV": 3.75, "sizes_of_the_largest_moments_within_atomic_spheres_μB": {"Cu": 0.75}}, "ground_state": {"method": "r²SCAN+rVV10", "program": "dft", "energy_above_hull_meV_per_atom": 223, "band_gap_eV": 1.6, "magnetic_order": "antiferromagnetic"}, "notes_on_the_results": {"notes": ["The conduction bands are as low at the zone-boundary point k = (0.5, −0.5, 0.5), to within 0.01 eV."]}, "run_times": {"this_property": ["HSE06 single point with band energies (78 atoms, 8 k-points, bands at 5 k-points, spin-polarised): 2.7 min on 32 vCPUs (AMD EPYC)."]}}